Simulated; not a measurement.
{"fragment": "CH3NC(CH3)NC", "formula": "C4H6N2", "face": "Rh(111)", "about": "Part of a network of reactions for the thermal atomic layer deposition of Rh on itself. The slab was cut from the crystal at rev-vdW-DF2's lattice (a = 3.811 Å), and is 6.6 Å thick, with its lowest 50% of atoms held. In rev-vdW-DF2's tests of this slab with Cl, CO and an adatom, a finer k-mesh than the energies' moved an energy of adsorption by up to 0.01 eV (0.6%), a wider cell (where the site was the same) by 0.04 eV (2.1%), and more held layers by 0.06 eV (3.0%), where the percentages are of those energies' mean size. The clean slab has no moment in rev-vdW-DF2, but r²SCAN+rVV10 has a magnetic state that is 3 meV an atom lower, which isn't used.", "method": "Plane-wave PAW DFT. rev-vdW-DF2 made the structures and vibrations, from starts that learned potentials proposed, and r²SCAN+rVV10, optB88-vdW and RPBE are single points on those structures. optB88-vdW is close kin to rev-vdW-DF2, so their agreement shows little, and RPBE has no dispersion, so it binds large fragments too weakly. A star marks what is adsorbed. Each fragment is alone in its cell on a clean face, where a film that grows is crowded and rough. Energies are electronic, with no zero-point energy unless they say so. The slab is Rh64, with its lowest 32 atoms held, in a cell of 1.01 nm² by 25 Å, with a dipole correction. Its k-mesh is 2×2 shifted for structures and 3×3 shifted for energies, which are extrapolated from a Gaussian smearing of 0.2 eV. Each energy had a search for lower electronic states. rev-vdW-DF2's also tested for a magnet, and the other methods have spin only where it found one. Free molecules and solids were relaxed in rev-vdW-DF2 too, in cells and meshes of their own, and each method has one cutoff for them and the slab. Atoms count as bonded within 1.22 times the sum of their covalent radii plus 0.1 Å, and hollows of different stacking aren't told apart. Wavenumbers are with the slab held still, so by the reduced mass the stretch of a bond to one of its atoms is too low, by up to about half where that atom is much the lighter.", "search": "The learned potential PET-MAD relaxed 112 starts, which were made by docking it at random sites. It then tried 96 changes to the lowest. Another learned potential relaxed 144 more starts. DFT relaxed 3 of the proposed structures.", "known_errors": ["Against 9 binding energies of H, O and small molecules on Ru, Rh and Ir, derived from measurements, the mean absolute error was 0.33 eV (29% of the mean size) in rev-vdW-DF2, 0.49 (43%) in r²SCAN+rVV10, 0.33 (29%) in optB88-vdW and 0.29 (25%) in RPBE. In rev-vdW-DF2, all of them were too strong. RPBE's error is mostly that of NH₃ and two alkanes, which it binds too weakly or not at all. In rev-vdW-DF2, 7 differences between them of over 0.2 eV (0.61 on average) were 25% off, and 100% had the right sign. So rev-vdW-DF2 missed our pass mark (0.2 eV and 25%, with differences under 50% off and 85% right in sign). Trends between faces are barely tested. No measured case had a halogen, a precursor or a large ligand, or was on Mo or a compound.", "A random 75 early fragments were searched again, about three times as hard and from another seed. In rev-vdW-DF2 that found a state over 0.1 eV lower (3% of a mean formation energy) in 6 of them, by at most 0.8 eV. The larger ones among them had had about 50 to 65 starts on PET-MAD, where later ones have 112."], "formation_energy_eV": {"reaction": "4 CH4(g) + 2 NH3(g) → CH3NC(CH3)NC* + 8 H2(g)", "rev-vdW-DF2": 3.89, "r²SCAN+rVV10": 4.37, "optB88-vdW": 3.82, "RPBE": 5.82, "range": "2.00 eV, 45% of their mean size (0.55 eV without RPBE)", "signs": "agree"}, "in_rev-vdW-DF2": {"bonded": "C to 3 Rh; N to 1 Rh", "bonds_to_the_slab_Å": {"C1–Rh(s)": [2.01, 2.01, 2.04], "N8–Rh(s)": [2.06]}, "own_bonds_Å": {"C1–N2": 1.29, "N2–C3": 1.35, "C3–C4": 1.51, "C3–N8": 1.33, "N8–C9": 1.46}, "bader_charge_e": -0.38, "bader_charges_e": {"C1": 0.34, "N2": -1.22, "C3": 1.03, "C4": 0.03, "N8": -1.03, "C9": 0.32}, "work_function_eV": {"clean": 5.43, "with_it": 4.5}, "d_band_centre_of_the_bonded_atoms_when_clean_eV": -1.77, "largest_move_of_a_slab_atom_Å": 0.2, "wavenumbers_cm-1": "41 51 111 119 176 214 232 283 298 383 392 441 548 565 599 802 974 1008 1058 1071 1100 1274 1342 1354 1399 1406 1421 1444 1450 1457 2876 2918 2951 3007 3026 3069", "poses_and_their_eV_above_it_on_the_structures_mesh": [["C to 3 Rh; N to 1 Rh", 0.0], ["C to 3 Rh; N to 1 Rh", 0.04], ["C to 3 Rh; N to 1 Rh", 0.12]], "structure_Å": "C1 0.00 0.00 1.27; N2 0.01 -0.38 2.51; C3 0.00 -1.63 3.00; C4 0.02 -1.69 4.51; H5 0.10 -0.67 4.89; H6 -0.90 -2.14 4.91; H7 0.88 -2.28 4.88; N8 -0.03 -2.74 2.25; C9 -0.06 -4.04 2.91; H10 0.87 -4.59 2.70; H11 -0.20 -3.97 4.00; H12 -0.89 -4.64 2.50; Rh(s) -1.43 -0.63 0.01; Rh(s) 1.42 -0.64 0.00; Rh(s) -0.01 1.70 0.14; Rh(s) -0.01 -2.92 0.20"}, "run_times": ["a search for a fragment's poses with the learned potential PET-MAD (76 atoms): 562 s on 16 vCPUs (AMD EPYC).", "relaxations with a learned potential, and not DFT (76 atoms): 26 s on one shared H100.", "rev-vdW-DF2 relaxation of a slab, 4 runs (64 to 76 atoms): 27 to 906 s each on 16 vCPUs (AMD EPYC, Intel Xeon).", "rev-vdW-DF2 single point on a slab, with a search for lower electronic states, 3 runs (64 to 76 atoms): 18 to 325 s each on 16 vCPUs (AMD EPYC).", "r²SCAN+rVV10 single point on a slab, with a search for lower electronic states, 2 runs (64 to 76 atoms): 101 to 256 s each on 16 vCPUs (AMD EPYC, Intel Xeon).", "optB88-vdW single point on a slab, with a search for lower electronic states, 2 runs (64 to 76 atoms): 40 to 53 s each on 16 vCPUs (AMD EPYC).", "RPBE single point on a slab, with a search for lower electronic states, 2 runs (64 to 76 atoms): 29 to 80 s each on 16 vCPUs (AMD EPYC, Intel Xeon).", "rev-vdW-DF2 force constants of an adsorbate by finite differences in the DFT code, 2 runs (76 atoms): 711 to 808 s each on 16 vCPUs (Intel Xeon)."]}